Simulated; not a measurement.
{"title": "First ligand exchange, on hydroxylated α-Al₂O₃(0001), with 15.3 bridging OH per nm²: SnMe₄ binds at O–H and loses Me as CH₄", "sort": "first ligand exchange", "process": "Steps of this sort occur in a precursor's half-cycle of atomic layer deposition. These molecules and this surface are one of many combinations that were calculated for comparison, and need not be a working process.", "equation": "O–H* + SnMe₄ → O–SnMe₃* + CH₄", "notation": "A star marks what is bound to the surface. Me is methyl.", "surface": "hydroxylated α-Al₂O₃(0001), with 15.3 bridging OH per nm²", "molecules": ["SnMe₄, tetramethyltin", "CH₄, methane"], "series": [{"series": "on several surfaces: SnMe₄ binds at X–H and loses Me as CH₄", "what_changes": "the surface", "here": "hydroxylated α-Al₂O₃(0001), with 15.3 bridging OH per nm²"}, {"series": "on hydroxylated α-Al₂O₃(0001), with 15.3 bridging OH per nm²: MMe₄ binds at O–H and loses Me as CH₄", "what_changes": "the central atom M", "here": "Sn"}, {"series": "on hydroxylated α-Al₂O₃(0001), with 15.3 bridging OH per nm²: SnL₄ binds at O–H and loses L as HL", "what_changes": "the ligand L", "here": "Me"}], "method": {"slab": "The slab was cut from the bulk crystal, with 4 Al–O₃–Al layers, of which the lowest is held. Each outer Al was replaced by three H. Its back is bare and relaxed. The cell has r²SCAN+rVV10's own lattice constants. For this record DFT relaxed all but the 35 held atoms of the slab's 154 (Al₄₉H₂₁O₈₄), in a periodic cell of 12.58 by 12.58 Å at 120° (1.37 nm²) that is 25 Å high. Any DFT that went into making the slab beforehand, as for its lattice constants, was done in our DFT code, another plane-wave PAW code.", "dft": "Plane-wave PAW DFT in VASP 6.6.1, with a cutoff of 500 eV, the Γ point alone, Gaussian smearing of 0.01 eV and a dipole correction. Each gas is one molecule in a box, at the same cutoff. The PAW datasets are VASP's Al, C_GW_new, H_GW, O_GW_new and Sn_d, whose projectors are applied in real space on slabs. Structures were converged on r²SCAN+rVV10's own forces, to 0.03 eV/Å unless a doubt says otherwise, by our optimiser, in which a learned potential only chooses the next point. Each energy is then a single point from a fresh start, with its total moment held at a whole number. Where a closed shell on a slab had orbitals that polarise easily, or a narrow gap, a start with opposed moments was tried too, and a triplet if that won, if the gap was narrow or, in r²SCAN+rVV10, if one atom had filled and empty levels close together. A molecule with a small gap was tried at other total moments. Other methods began from r²SCAN+rVV10's moments, and on a slab kept an open shell's total. The lowest state is given, and that search can miss a lower one. The values in HSE06-D3(BJ), rev-vdW-DF2 and RPBE are such single points on r²SCAN+rVV10's structures, and not those methods' own minima or saddles. RPBE has no dispersion term, so can put a state that dispersion binds, as it does a large adsorbed molecule, far too high. Short launches in RPBE start each run, seed its spins, and print the charges of r²SCAN+rVV10's orbitals, which they then hold still. Their energies and forces, of which VASP can warn, aren't used.", "search": "Paths were searched with the potential PET-MAD (PET-MAD-S 1.6, learned from r²SCAN without spin), with D3(BJ) added. From 28 choices of reacting atoms it relaxed 224 poses with the bonds half made, tried to climb from 32 of them to saddles, and drove the bonds from 20 other starts, and found 43 paths, repeats included. The choices were of these sorts: at an OH bonded to two Al, with that group's own hydrogen; at an OH bonded to two Al, with the proton of a neighbour, an OH bonded to two Al; at an OH bonded to two Al, with that group's own hydrogen, from a start that also touches an OH bonded to two Al. A second learned potential made 192 further searches for saddles and relaxed 200 poses of the adsorbed gas. 10 of the lowest paths were then tried in DFT. The record gives one that runs downhill from the gas if there is one, and otherwise the lowest, preferring those without side reactions. Each saddle has a negative curvature in DFT, and was followed down on both sides. A lower path, or another reaction altogether, may exist. Any barrier between the gas and the path's start wasn't searched for in DFT.", "zero_point_terms": "They are harmonic, from the vibrations of 12 atoms at and around the reacting bonds, with all the others held. Each is for r²SCAN+rVV10's own states, and needn't suit a method whose value is between others. None is given for a value whose free molecule isn't wholly among those atoms. DFT's are from central differences of 0.03 Å, which soften the turning of an X–H, so that a free H₂'s or HF's reads up to about 200i cm⁻¹. "}, "known_errors": ["This sort of step missed our check against measurements. Against 4 measured apparent activation energies, of silanes with silica's OH and of water with Al–CH₃, with zero-point terms added, r²SCAN+rVV10 was off by 0.27 eV on average (31% of their mean size), and too low in 2. On the same structures the error was 0.26 eV (30%) in HSE06-D3(BJ), 0.28 eV (33%) in rev-vdW-DF2, 0.48 eV (56%) in RPBE. Of 5 differences over 0.3 eV between those cases, r²SCAN+rVV10 had the right sign in 3, and was off by 0.45 eV (55%) on average. One reference was measured in supercritical CO₂, and one is our slope through two measured rates. No barrier of a metal precursor, or on a nitride, was checked. As a rough test of energies, one molecule's ligand exchanges in r²SCAN+rVV10 released this share of a whole cycle's measured heat, which includes the film's condensation: 72% for Al₂O₃. These checks, and any counts of repeated searches, are from calculations in our DFT code, another code. On our DFT code's structures for 81 cases, VASP's barriers and energies differed from that code's by a mean 0.016 eV in r²SCAN+rVV10 (1.4% of their mean size), by 0.009 eV or less in HSE06-D3(BJ) and RPBE (under 1%), and by 0.031 eV in rev-vdW-DF2 (3%). In the 38 quickest of 64 cases that were repeated whole, r²SCAN+rVV10's values differed by a median 0.013 eV (1%). But three of those searches ended with another path or site, and had values up to fourfold, or 1.5 eV, apart.", "In 97 random steps of this kind, searched with one potential, a second search with twice the tries found a path more than 0.1 eV lower, or one with no barrier, in 16, where barriers averaged 0.9 eV. Three slower ones hadn't ended, and neither search can find a mechanism that wasn't among its routes.", "In our DFT code, a finer k-mesh moved barriers and reaction energies by under 0.01 eV on average (under 1%), and by 0.17 eV at most.", "Energies are electronic ones, extrapolated to no smearing, with no zero-point, thermal or entropy terms and no spin–orbit coupling. They hold for this slab and coverage, and the slab's size wasn't varied for this case."], "reacting_bonds": {"site_and_mechanism": "at an OH bonded to two Al, with that group's own hydrogen", "bonds_to_form": ["H135–C156", "Sn155–O114"], "bonds_to_break": ["O114–H135", "Sn155–C156"]}, "outcome": "One saddle was found on the path.", "values": [{"quantity": "barrier", "definition": "The energy of the saddle less that of the path's start.", "eV": {"r²SCAN+rVV10": 1.79, "HSE06-D3(BJ)": 1.89, "rev-vdW-DF2": 1.78, "RPBE": 2.51}, "agreement": "The slab's 3 methods with dispersion span 0.11 eV, or 6% of r²SCAN+rVV10's value.", "zero_point_term_to_add_eV": {"r²SCAN+rVV10": -0.16}}, {"quantity": "saddle's energy from the gas", "definition": "The energy of the saddle less that of the reactants apart. It's negative where the saddle lies below the gas's level.", "eV": {"r²SCAN+rVV10": 1.28, "HSE06-D3(BJ)": 1.27, "rev-vdW-DF2": 1.33, "RPBE": 2.82}, "agreement": "The slab's 3 methods with dispersion agree on the sign, and span 0.06 eV, or 5% of r²SCAN+rVV10's value. RPBE, without dispersion, has the same sign as r²SCAN+rVV10."}, {"quantity": "reverse barrier", "definition": "The energy of the saddle less that of the path's end.", "eV": {"r²SCAN+rVV10": 2.44, "HSE06-D3(BJ)": 2.5, "rev-vdW-DF2": 2.36, "RPBE": 2.65}, "agreement": "The slab's 3 methods with dispersion span 0.14 eV, or 6% of r²SCAN+rVV10's value.", "zero_point_term_to_add_eV": {"r²SCAN+rVV10": -0.12}}, {"quantity": "largest rise", "definition": "Each method's own largest rise from one state to a later one, between the reactants and the products, among the states that it calculated. In r²SCAN+rVV10 it's from the path's start to the saddle.", "eV": {"r²SCAN+rVV10": 1.79, "HSE06-D3(BJ)": 1.89, "rev-vdW-DF2": 1.78, "RPBE": 2.82}, "agreement": "The slab's 3 methods with dispersion span 0.11 eV, or 6% of r²SCAN+rVV10's value.", "zero_point_term_to_add_eV": {"r²SCAN+rVV10": -0.16}}, {"quantity": "adsorption energy", "definition": "The energy of the path's start less that of the reactants apart. It's negative where the gas binds, before it reacts. Only places near the reacting sites were searched.", "eV": {"r²SCAN+rVV10": -0.52, "HSE06-D3(BJ)": -0.62, "rev-vdW-DF2": -0.45, "RPBE": 0.31}, "agreement": "The slab's 3 methods with dispersion agree on the sign, and span 0.17 eV, or 33% of r²SCAN+rVV10's value. RPBE, without dispersion, has the opposite sign to r²SCAN+rVV10."}, {"quantity": "reaction energy", "definition": "The energy of the products apart less that of the reactants apart. It's negative where the step releases energy. The surface after was relaxed from this path's end, and may not be in its lowest form.", "eV": {"r²SCAN+rVV10": -0.97, "HSE06-D3(BJ)": -1.01, "rev-vdW-DF2": -0.85, "RPBE": 0.08}, "agreement": "The slab's 3 methods with dispersion agree on the sign, and span 0.16 eV, or 16% of r²SCAN+rVV10's value. RPBE, without dispersion, has the opposite sign to r²SCAN+rVV10."}, {"quantity": "reaction energy to the lowest product found", "definition": "The same equation's energy, to the lowest product of a separate search over sites and conformers, which a learned potential proposed and DFT relaxed. No path to that product was calculated. This case's series take this value. Its route or site, before it relaxed: at an OH bonded to two Al, with that group's own hydrogen. In it O114 is bonded to Al110, Al100 and Sn155; Sn155 is bonded to O114, C164, C160 and C168.", "eV": {"r²SCAN+rVV10": -1.03, "HSE06-D3(BJ)": -1.07, "rev-vdW-DF2": -0.92, "RPBE": 0.07}, "agreement": "The slab's 3 methods with dispersion agree on the sign, and span 0.15 eV, or 15% of r²SCAN+rVV10's value. RPBE, without dispersion, has the opposite sign to r²SCAN+rVV10."}, {"quantity": "reaction energy before anything leaves", "definition": "The energy of the path's end less that of the reactants apart.", "eV": {"r²SCAN+rVV10": -1.17, "HSE06-D3(BJ)": -1.23, "rev-vdW-DF2": -1.04, "RPBE": 0.17}, "agreement": "The slab's 3 methods with dispersion agree on the sign, and span 0.19 eV, or 16% of r²SCAN+rVV10's value. RPBE, without dispersion, has the opposite sign to r²SCAN+rVV10."}, {"quantity": "desorption energy of what leaves", "definition": "The energy of the products apart less that of the path's end. It includes the surface's relaxation afterwards, and no barrier to it was searched for.", "eV": {"r²SCAN+rVV10": 0.2, "HSE06-D3(BJ)": 0.22, "rev-vdW-DF2": 0.19, "RPBE": -0.09}, "agreement": "The slab's 3 methods with dispersion agree on the sign, and span 0.03 eV, or 15% of r²SCAN+rVV10's value. RPBE, without dispersion, has the opposite sign to r²SCAN+rVV10.", "zero_point_term_to_add_eV": {"r²SCAN+rVV10": -0.03}}], "rate_constants": {"about": "log₁₀ of rates in s⁻¹ over one saddle at one site, by harmonic transition-state theory. Each takes its method's energies, and r²SCAN+rVV10's quantum vibrations of the atoms that the zero-point terms cover, with those under 50 cm⁻¹ raised to that. The spread is that of the methods with dispersion. It isn't the whole error, since tunnelling, other paths, anharmonic motion and the other atoms' entropy are left out. None is given where a barrier is too low for the theory, or from a molecule that the method binds by under 3kT. They haven't been checked against measurements, and aren't rates of growth or etching.", "tables": [{"of": "From the path's start over the saddle. The molecule can desorb instead, so this doesn't rank gases by how readily they react.", "rates": [{"celsius": 100, "log10_per_second": {"r²SCAN+rVV10": -9.7, "HSE06-D3(BJ)": -11.0, "rev-vdW-DF2": -9.5, "RPBE": null}, "spread_in_decades": 1.5}, {"celsius": 200, "log10_per_second": {"r²SCAN+rVV10": -5.0, "HSE06-D3(BJ)": -6.1, "rev-vdW-DF2": -4.8, "RPBE": null}, "spread_in_decades": 1.3}, {"celsius": 300, "log10_per_second": {"r²SCAN+rVV10": -1.9, "HSE06-D3(BJ)": -2.8, "rev-vdW-DF2": -1.8, "RPBE": null}, "spread_in_decades": 1.0}, {"celsius": 400, "log10_per_second": {"r²SCAN+rVV10": 0.2, "HSE06-D3(BJ)": -0.5, "rev-vdW-DF2": 0.4, "RPBE": null}, "spread_in_decades": 0.9}]}, {"of": "Backwards from the path's end over the saddle. The molecule can desorb instead, so this doesn't rank gases by how readily they react.", "rates": [{"celsius": 100, "log10_per_second": {"r²SCAN+rVV10": -20.5, "HSE06-D3(BJ)": -21.3, "rev-vdW-DF2": -19.4, "RPBE": null}, "spread_in_decades": 1.9}, {"celsius": 200, "log10_per_second": {"r²SCAN+rVV10": -14.0, "HSE06-D3(BJ)": -14.6, "rev-vdW-DF2": -13.1, "RPBE": null}, "spread_in_decades": 1.5}, {"celsius": 300, "log10_per_second": {"r²SCAN+rVV10": -9.7, "HSE06-D3(BJ)": -10.2, "rev-vdW-DF2": -9.0, "RPBE": null}, "spread_in_decades": 1.2}, {"celsius": 400, "log10_per_second": {"r²SCAN+rVV10": null, "HSE06-D3(BJ)": -7.1, "rev-vdW-DF2": null, "RPBE": null}}]}]}, "notes": ["HSE06-D3(BJ)'s exact exchange is on VASP's coarser grid (PRECFOCK = Fast). "], "states": {"about": "All of these are r²SCAN+rVV10's, unless a key names another method. An atom's number is its place in the cell, and a bonded neighbour is any atom within about 1.3 times the sum of the covalent radii, which at a saddle can be a mere contact. Energies count from the surface before the step, with any arriving gas far away. An imaginary wavenumber is from DFT's curvature along a direction that the optimiser's model gave, so its size is roughly a lower limit. Stiff vibrations are the harmonic ones above 1300 cm⁻¹, of the atoms around the reacting bonds alone. A slab's gap and edges are those of the whole thin slab at its k-points, surface states and underside included, so they aren't the material's own. Where a molecule has no bound empty level, its LUMO is a state of its box. The dipole is the whole cell's, and is positive where its positive end is on top. Bader's charges are from VASP's smooth valence density, in basins that critic2 found, and in tests lay up to 0.23 e from those of our DFT code (about 6% of Si's, and 10% of H's). ", "in_order": [{"state": "the surface before the step", "is": "a minimum", "lengths_Å": {"O114–H135": 0.96}, "stiff_vibrations_per_cm": [3807], "bonded_neighbours_Å": {"O114": "H135 0.96, Al110 1.83, Al100 1.94", "H135": "O114 0.96"}, "bader_charges_e": {"O114": -1.45, "H135": 0.61}, "gap_eV": {"r²SCAN+rVV10": 4.97, "HSE06-D3(BJ)": 5.65}, "band_edges_from_the_vacuum_eV": {"r²SCAN+rVV10": {"highest_filled": -5.57, "lowest_empty": -0.6}, "HSE06-D3(BJ)": {"highest_filled": -6.32, "lowest_empty": -0.67}}, "dipole_e_Å": 0.85}, {"state": "the arriving gas", "is": "a molecule of SnC₄H₁₂", "lengths_Å": {"Sn155–C156": 2.16}, "stiff_vibrations_per_cm": [1449, 1451, 3030, 3122, 3125], "bonded_neighbours_Å": {"Sn155": "C156 2.16, C160 2.16, C168 2.16, C164 2.16", "C156": "H158 1.09, H157 1.09, H159 1.09, Sn155 2.16"}, "bader_charges_e": {"Sn155": 1.55, "C156": -0.24}, "homo_lumo_gap_eV": {"r²SCAN+rVV10": 6.32, "HSE06-D3(BJ)": 6.57}}, {"state": "the path's start", "is": "a minimum", "energy_eV": -0.52, "lengths_Å": {"H135–C156": 2.82, "Sn155–O114": 3.99, "O114–H135": 0.96, "Sn155–C156": 2.16}, "stiff_vibrations_per_cm": [1448, 1460, 3009, 3106, 3112, 3809], "bonded_neighbours_Å": {"O114": "H135 0.96, Al110 1.83, Al100 1.93", "H135": "O114 0.96", "Sn155": "C168 2.15, C160 2.16, C164 2.16, C156 2.16", "C156": "H158 1.09, H157 1.09, H159 1.09, Sn155 2.16"}, "bader_charges_e": {"O114": -1.46, "H135": 0.62, "Sn155": 1.53, "C156": -0.43, "sum over the atoms from the gas": 0.01}, "gap_eV": {"r²SCAN+rVV10": 4.79, "HSE06-D3(BJ)": 5.47}, "dipole_e_Å": 0.83}, {"state": "the saddle", "is": "a saddle", "energy_eV": 1.28, "lengths_Å": {"H135–C156": 1.5, "Sn155–O114": 3.49, "O114–H135": 1.16, "Sn155–C156": 3.0}, "angles_deg": {"O114–H135–C156": 167, "Sn155–C156–H135": 71, "H135–O114–Sn155": 49, "C156–Sn155–O114": 47}, "imaginary_wavenumber_per_cm": 758, "stiff_vibrations_per_cm": [1323, 1405, 1444, 1530, 2955, 3023, 3048], "bonded_neighbours_Å": {"O114": "H135 1.16, Al110 1.76, Al100 1.82", "H135": "O114 1.16", "Sn155": "O128 2.12, C168 2.14, C160 2.15, C164 2.19", "C156": "H158 1.10, H159 1.10, H157 1.10"}, "bader_charges_e": {"O114": -1.53, "H135": 0.51, "Sn155": 1.75, "C156": -0.32}, "gap_eV": {"r²SCAN+rVV10": 3.37, "HSE06-D3(BJ)": 3.9}, "dipole_e_Å": 0.63, "other_bonds_since_the_reactants": "O128–Sn155 formed"}, {"state": "the path's end", "is": "a minimum", "energy_eV": -1.17, "lengths_Å": {"H135–C156": 1.09, "Sn155–O114": 1.99, "O114–H135": 4.59, "Sn155–C156": 4.87}, "bonded_neighbours_Å": {"O114": "Al110 1.82, Al100 1.93, Sn155 1.99", "H135": "C156 1.09", "Sn155": "O114 1.99, C168 2.16, C164 2.16, C160 2.17", "C156": "H158 1.09, H157 1.09, H159 1.09, H135 1.09"}, "bader_charges_e": {"O114": -1.46, "H135": -0.01, "Sn155": 1.8, "C156": 0.03}, "gap_eV": {"r²SCAN+rVV10": 4.74, "HSE06-D3(BJ)": 5.42}, "dipole_e_Å": 0.92}, {"state": "the surface after the step", "is": "a minimum", "lengths_Å": {"Sn155–O114": 1.99}, "bonded_neighbours_Å": {"O114": "Al110 1.81, Al100 1.93, Sn155 1.99", "Sn155": "O114 1.99, C168 2.16, C164 2.16, C160 2.16"}, "bader_charges_e": {"O114": -1.46, "Sn155": 1.8}, "gap_eV": {"r²SCAN+rVV10": 4.77, "HSE06-D3(BJ)": 5.47}, "band_edges_from_the_vacuum_eV": {"r²SCAN+rVV10": {"highest_filled": -5.52, "lowest_empty": -0.75}, "HSE06-D3(BJ)": {"highest_filled": -6.28, "lowest_empty": -0.81}}, "dipole_e_Å": 0.88}, {"state": "the leaving gas", "is": "a molecule of CH₄", "lengths_Å": {"H135–C156": 1.09}, "bonded_neighbours_Å": {"H135": "C156 1.09", "C156": "H158 1.09, H135 1.09, H157 1.09, H159 1.09"}, "bader_charges_e": {"H135": -0.05, "C156": 0.07}, "homo_lumo_gap_eV": {"r²SCAN+rVV10": 9.68, "HSE06-D3(BJ)": 10.15}}]}, "structures": {"about": "Positions in Å of the reacting groups and the atoms that hold them, with the vacuum along +z. The slab is periodic in its plane, so two bonded atoms may be printed a cell apart. The minima and saddles are r²SCAN+rVV10's.", "the path's start": "Al100 1.80 5.18 11.38; Al110 2.68 7.80 11.71; O114 1.54 6.67 12.59; O128 3.17 4.66 12.62; H135 1.91 6.37 13.43; Sn155 2.47 6.42 16.46; C156 1.24 7.99 15.63; H157 1.71 8.44 14.75; H158 1.08 8.76 16.39; H159 0.28 7.57 15.34; C160 1.74 4.50 15.79; H161 0.66 4.54 15.63; H162 1.93 3.74 16.55; H163 2.25 4.21 14.87; C164 4.54 6.61 15.85; H165 4.71 6.07 14.92; H166 4.81 7.66 15.71; H167 5.19 6.20 16.62; C168 2.38 6.51 18.61; H169 2.96 5.70 19.05; H170 2.78 7.46 18.96; H171 1.34 6.43 18.95", "the saddle": "Al100 1.72 5.23 11.37; Al110 2.66 7.75 11.76; O114 1.59 6.60 12.57; O128 3.31 4.62 12.79; H135 1.34 6.40 13.68; Sn155 3.16 4.55 14.91; C156 0.70 6.25 15.02; H157 0.36 7.30 14.96; H158 1.16 6.17 16.01; H159 -0.22 5.66 15.05; C160 1.58 3.26 15.57; H161 0.86 3.80 16.18; H162 2.03 2.45 16.14; H163 1.07 2.85 14.69; C164 4.85 3.28 15.49; H165 4.72 2.23 15.24; H166 5.84 3.62 15.16; H167 4.86 3.34 16.59; C168 3.87 6.46 15.58; H169 3.79 6.49 16.67; H170 4.92 6.57 15.29; H171 3.25 7.25 15.16", "the path's end": "Al100 1.80 5.19 11.42; Al110 2.67 7.78 11.73; O114 1.58 6.66 12.66; O128 3.18 4.63 12.64; H135 -2.33 6.51 15.05; Sn155 1.73 6.57 14.64; C156 -2.99 7.03 15.76; H157 -2.77 8.10 15.76; H158 -2.82 6.63 16.76; H159 -4.03 6.89 15.49; C160 0.66 4.88 15.47; H161 -0.37 4.84 15.09; H162 0.62 5.06 16.55; H163 1.16 3.92 15.31; C164 3.73 6.51 15.44; H165 3.66 6.10 16.45; H166 4.38 5.86 14.84; H167 4.17 7.51 15.51; C168 0.77 8.30 15.51; H169 0.94 8.28 16.59; H170 1.22 9.20 15.10; H171 -0.31 8.29 15.33"}, "run_times": ["search for the step's paths with the learned potential PET-MAD and D3(BJ) (171 atoms): 7,257 s on 16 vCPUs (AMD EPYC).", "first guesses at the step's saddles with the learned potential PET-MAD and D3(BJ) (171 atoms): 723 s on 16 vCPUs (AMD EPYC).", "searches for saddles and their ends with a learned potential, and not DFT, 3 runs (171 atoms): 43 to 201 s each on one shared H100.", "turning groups about their bonds, with no energies: 4 s on 4 vCPUs (AMD EPYC).", "relaxations with a learned potential, and not DFT, 2 runs (166 to 171 atoms): 31 to 63 s each on one shared H100.", "checks of the proposed structures with the learned potential PET-MAD and D3(BJ), 2 runs (171 atoms): 45 to 840 s each on 8 vCPUs (AMD EPYC, Intel Xeon).", "r²SCAN+rVV10 relaxation in VASP, with the learned potential PET-MAD choosing the steps, 10 runs (154 to 171 atoms): 342 to 1,181 s each on 32 vCPUs (AMD EPYC, Intel Xeon).", "r²SCAN+rVV10 single point in VASP, after a rough start in RPBE, 13 runs (154 to 171 atoms): 253 to 1,527 s each on 32 vCPUs (AMD EPYC, Intel Xeon).", "r²SCAN+rVV10 relaxation of a molecule in VASP, with the learned potential PET-MAD choosing the steps, 3 runs (5 to 17 atoms): 72 to 1,917 s each on 8 vCPUs (AMD EPYC, Intel Xeon).", "r²SCAN+rVV10 single point of a molecule in VASP, after a rough start in RPBE, 3 runs (5 to 17 atoms): 82 to 153 s each on 8 vCPUs (AMD EPYC, Intel Xeon).", "r²SCAN+rVV10 search for saddles and their ends in VASP, with the learned potential PET-MAD choosing the steps (171 atoms): 17,919 s on 32 vCPUs (AMD EPYC).", "search for the lowest product with the learned potential PET-MAD and D3(BJ) (171 atoms): 531 s on 16 vCPUs (Intel Xeon).", "rev-vdW-DF2 single point in VASP, after a rough start in RPBE, 6 runs (154 to 171 atoms): 281 to 379 s each on 16 vCPUs (AMD EPYC, Intel Xeon).", "RPBE single point in VASP, after a rough start in RPBE, 6 runs (154 to 171 atoms): 199 to 325 s each on 16 vCPUs (AMD EPYC, Intel Xeon).", "HSE06-D3(BJ) single point in VASP, after a rough start in RPBE, 6 runs (154 to 171 atoms): 738 to 1,311 s each on 32 vCPUs (AMD EPYC, Intel Xeon).", "rev-vdW-DF2 single point of a molecule in VASP, after a rough start in RPBE, 2 runs (5 to 17 atoms): 29 to 81 s each on 8 vCPUs (AMD EPYC, Intel Xeon).", "RPBE single point of a molecule in VASP, after a rough start in RPBE, 2 runs (5 to 17 atoms): 16 to 44 s each on 8 vCPUs (AMD EPYC, Intel Xeon).", "HSE06-D3(BJ) single point of a molecule in VASP, after a rough start in RPBE, 2 runs (5 to 17 atoms): 23 to 525 s each on 8 vCPUs (AMD EPYC, Intel Xeon).", "r²SCAN+rVV10 force constants by finite differences in VASP, 5 runs (154 to 171 atoms): 2,250 to 7,530 s each on 32 vCPUs (AMD EPYC, Intel Xeon).", "r²SCAN+rVV10 force constants by finite differences in VASP, 2 runs (5 to 17 atoms): 497 to 3,542 s each on 8 vCPUs (AMD EPYC)."]}